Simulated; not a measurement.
{"step": "Ti(NH3)Cl2* → Ti(NH3)Cl* + Cl*", "face": "TiN(100)", "about": "Part of a network of reactions for the thermal atomic layer deposition of TiN on itself. The slab was cut from the crystal at rev-vdW-DF2's lattice (a = 4.230 Å), and is 6.4 Å thick, with its lowest 50% of atoms held and N and Ti outermost. In rev-vdW-DF2 it had the lowest surface energy of 6 endings with the film's own formula, of 6 low-index faces that aren't polar, each in its smallest cell. In rev-vdW-DF2's tests of this slab with Cl, CO and an adatom, a finer k-mesh than the energies' moved an energy of adsorption by up to 0.03 eV (1.4%), a wider cell (where the site was the same) by 0.010 eV (0.5%), and more held layers by 0.12 eV (6.2%), where the percentages are of those energies' mean size. Its low work function can bring the program's warning of density in the vacuum, but 7.5 Å more vacuum moved the energies of NH₃, NH₂ and Br by under 0.001 eV (0.1% of their binding). Vibrations are taken on a rigid slab, so by the reduced mass the stretch of a bond to one of its N, other than H's, can be a quarter or more too low.", "method": "Plane-wave PAW DFT in our DFT code. rev-vdW-DF2 made the structures and vibrations, from starts that learned potentials proposed, and r²SCAN+rVV10, optB88-vdW and RPBE are single points on those structures. optB88-vdW is close kin to rev-vdW-DF2, so their agreement shows little, and RPBE has no dispersion, so it binds large fragments too weakly. A star marks what is adsorbed. Each fragment is alone in its cell on a clean face, where a film that grows is crowded and rough. Energies are electronic, with no zero-point energy unless they say so. The slab is Ti48N48, with its lowest 48 atoms held, in a cell of 1.07 nm² by 25 Å, with a dipole correction. Its k-mesh is 2×2 shifted for structures and 3×3 for energies, which are extrapolated from a Gaussian smearing of 0.2 eV. Each energy had a search for lower electronic states. rev-vdW-DF2's also tested for a magnet, and the other methods have spin only where it found one. Wavenumbers are with the slab held still, so by the reduced mass the stretch of a bond to one of its atoms is too low, by up to about half where that atom is much the lighter. Reactants and products are each at their lowest found, and apart, from runs that aren't among those timed here. Atoms count as bonded within 1.22 times the sum of their covalent radii plus 0.1 Å, and hollows of different stacking aren't told apart.", "search": "The learned potential PET-MAD began 18 scans and 40 guesses with the bonds half made, and refined the lowest, which it also tried at 24 other places. Another learned potential climbed from 32 copies of the lowest tops. DFT tried 4 of the lowest paths, and a lower one may exist. Moves between sites and conformers are taken to be faster than the step. One calculator jumped between all these structures, which is the likely cause of any warning on its trajectory's energy.", "known_errors": ["Against 15 barriers of small molecules on Ru, Rh, Ir and NiAl, derived from measurements (three are those of functionals that match molecular beams, one of them RPBE), the mean absolute error was 0.41 eV (46% of the mean size) in rev-vdW-DF2, 0.50 (55%) in r²SCAN+rVV10, 0.35 (39%) in optB88-vdW and 0.16 (18%) in RPBE. On average rev-vdW-DF2 put the 7 from the gas 0.56 eV (77%) too low, the 5 splittings on the surface 0.29 eV (31%) too low and the 3 recombinations 0.28 eV (22%) too high. In rev-vdW-DF2, 29 differences between them of over 0.2 eV (0.87 on average) were 58% off, and 86% had the right sign. So rev-vdW-DF2 missed our pass mark (0.2 eV and 25%, with differences under 50% off and 85% right in sign). RPBE met it. Trends between faces are barely tested. No measured case had a halogen, a precursor or a large ligand, or was on Mo or a silicide.", "In all 26 whole reactions that were checked against tabulated enthalpies (of metal halides, carbonyls and RuO₄), all four methods put the way from the gaseous precursor to the film too far uphill, by a mean 1.6 to 1.9 eV a molecule (47% to 57% of the mean size). Their spread doesn't show this error, and how it's shared among the steps is unknown.", "A random 162 steps were searched again on PET-MAD alone, about three times as hard and from another seed. In rev-vdW-DF2 its top was over 0.1 eV lower (about 14% of a typical barrier) in 24, and that much higher in 11. Only 10 of the lower ones were converged saddles that lead to the products, and those were at most 0.5 eV lower.", "As a test of the program alone, VASP made r²SCAN+rVV10 single points on the same structures for 1099 steps of smaller fragments without spin. Its barriers differed from our DFT code's by a mean 0.004 eV (0.6% of their mean size), and by at most 0.03."], "outcome": "The top is a saddle that was converged on DFT's forces, with a negative curvature along its mode. DFT relaxations from its two sides gave the structures before and after it. Those could stop at 0.05 eV/Å, so either may be a shelf and no true minimum.", "top_above_the_reactants_eV": {"rev-vdW-DF2": 1.11, "r²SCAN+rVV10": 1.07, "optB88-vdW": 1.08, "RPBE": 0.94, "range": "0.17 eV, 16% of their mean size (0.04 eV without RPBE)"}, "reaction_energy_eV": {"rev-vdW-DF2": 1.18, "r²SCAN+rVV10": 1.11, "optB88-vdW": 1.15, "RPBE": 1.06, "range": "0.12 eV, 11% of their mean size (0.07 eV without RPBE)", "signs": "agree"}, "rates": {"about": "By transition-state theory, at kT/h over the highest in free energy of the top and the two sides, with no tunnelling, diffusion or count of equivalent paths. Where two fragments meet, a constant is per site, and is to be multiplied by both coverages. The adsorbate's atoms vibrate harmonically on a rigid slab, with imaginary modes and those under 50 cm⁻¹ raised to that, which understates the entropy of what is loosely bound.", "°C": [200, 300, 400], "forward": {"rev-vdW-DF2_zero_point_change_to_the_top_eV": -0.02, "rev-vdW-DF2_prefactor_over_the_top_at_300_°C_per_s": "7.6e+12", "log10_rate_constant_per_s": {"rev-vdW-DF2": [1.2, 3.3, 4.7], "r²SCAN+rVV10": [1.7, 3.7, 5.0], "optB88-vdW": [1.5, 3.6, 5.0], "RPBE": [2.5, 4.5, 5.9], "range": [1.3, 1.2, 1.2], "range_without_RPBE": [0.5, 0.4, 0.3]}}, "backward": {"rev-vdW-DF2_zero_point_change_to_the_top_eV": 0.01, "rev-vdW-DF2_prefactor_over_the_top_at_300_°C_per_s": "2.7e+12", "log10_rate_constant_per_s": {"rev-vdW-DF2": [13.0, 12.9, 12.9], "r²SCAN+rVV10": [12.7, 12.7, 12.7], "optB88-vdW": [13.0, 13.0, 12.9], "RPBE": [13.0, 13.1, 13.1], "range": [0.3, 0.4, 0.4], "range_without_RPBE": [0.3, 0.3, 0.2]}}}, "in_rev-vdW-DF2": {"apart": {"Ti(NH3)Cl2*": "Ti to 1 N and 4 Ti; Cl to 1 Ti (×2)", "Ti(NH3)Cl*": "Ti to 1 N and 4 Ti; Cl to 1 Ti", "Cl*": "Cl to 1 Ti"}, "along_the_path": {"before": {"eV_against_the_top_on_the_structures_mesh": -0.76, "parting_Ti1–Cl3_Å": 2.36, "bonded": "Ti to 1 N and 4 Ti; Cl to 1 Ti (×2)"}, "top": {"eV_against_the_top_on_the_structures_mesh": 0.0, "parting_Ti1–Cl3_Å": 3.35, "bonded": "Ti to 2 N and 2 Ti; Cl to 1 Ti"}, "after": {"eV_against_the_top_on_the_structures_mesh": -0.36, "parting_Ti1–Cl3_Å": 4.72, "bonded": "Ti to 1 N and 4 Ti; Cl to 1 Ti (×2)"}}, "at_the_top": {"bonds_to_the_slab_Å": {"Ti1–N(s)": [2.13, 2.26], "Ti1–Ti(s)": [2.55, 2.56], "Cl3–Ti(s)": [2.47]}, "own_bonds_Å": {"Ti1–Cl2": 2.31, "Ti1–N4": 2.24, "N4–H5": 1.02, "N4–H6": 1.03, "N4–H7": 1.02}, "bader_charge_e": -0.03, "bader_charges_e": {"Ti1": 1.34, "Cl2": -0.7, "Cl3": -0.72, "N4": -1.12, "H5": 0.37, "H6": 0.41, "H7": 0.38}, "work_function_eV": {"clean": 3.17, "with_it": 3.89}, "d_band_centre_of_the_bonded_atoms_when_clean_eV": 0.79, "moment_of_the_cell_μB": 0.49, "largest_move_of_a_slab_atom_Å": 0.19, "wavenumbers_cm-1": "49i 29 47 71 85 105 173 194 197 208 215 350 367 512 567 1139 1586 1601 3237 3396 3449", "structure_Å": "Ti1 0.00 0.00 1.76; Cl2 1.17 1.35 3.22; Cl3 -0.31 -3.26 2.49; N4 -1.67 -0.48 3.17; H5 -2.60 -0.18 2.84; H6 -1.67 -1.51 3.28; H7 -1.51 -0.06 4.08; Ti(s) -1.46 0.85 -0.16; Ti(s) 1.32 -1.01 -0.18; N(s) -0.86 -1.24 0.08; N(s) 0.72 1.09 0.07; Ti(s) -0.48 -3.41 0.04"}}, "notes": ["In rev-vdW-DF2, r²SCAN+rVV10, optB88-vdW, RPBE the top lies below the reactants or the products, so the barrier is only the rise to the higher of those."], "notes_on_the_results": {"doubts": ["The minimum just after the top lies 0.44 eV below the products apart, so the way back from there is that much higher."]}, "run_times": ["a search for a fragment's poses with the learned potential PET-MAD (103 atoms): 315 s on 16 vCPUs (AMD EPYC).", "a search for a step's saddles with the learned potential PET-MAD (103 atoms): 1,196 s on 16 vCPUs (AMD EPYC).", "rev-vdW-DF2 search for a saddle and its ends in our DFT code, with the learned potential PET-MAD choosing the steps, 2 runs (103 atoms): 1,528 to 1,798 s each on 16 vCPUs (AMD EPYC, Intel Xeon).", "rev-vdW-DF2 relaxation of a slab in our DFT code (96 atoms): 72 s on 16 vCPUs (Intel Xeon).", "rev-vdW-DF2 single point on a slab in our DFT code, with a search for lower electronic states, 2 runs (96 atoms): 53 to 339 s each on 16 vCPUs (AMD EPYC, Intel Xeon).", "r²SCAN+rVV10 single point on a slab in our DFT code, with a search for lower electronic states (96 atoms): 141 s on 16 vCPUs (AMD EPYC).", "optB88-vdW single point on a slab in our DFT code, with a search for lower electronic states (96 atoms): 53 s on 16 vCPUs (AMD EPYC).", "RPBE single point on a slab in our DFT code, with a search for lower electronic states (96 atoms): 125 s on 16 vCPUs (Intel Xeon).", "searches for saddles and their ends with a learned potential, and not DFT (103 atoms): 18 s on one shared H100.", "rev-vdW-DF2 single point on a slab in our DFT code, with a search for lower electronic states (103 atoms): 505 s on 32 vCPUs (Intel Xeon).", "r²SCAN+rVV10 single point on a slab in our DFT code, with a search for lower electronic states (103 atoms): 369 s on 32 vCPUs (Intel Xeon).", "optB88-vdW single point on a slab in our DFT code, with a search for lower electronic states (103 atoms): 409 s on 32 vCPUs (Intel Xeon).", "RPBE single point on a slab in our DFT code, with a search for lower electronic states (103 atoms): 522 s on 32 vCPUs (Intel Xeon).", "rev-vdW-DF2 force constants of an adsorbate by finite differences in our DFT code, 2 runs (103 atoms): 936 to 968 s each on 16 vCPUs (AMD EPYC, Intel Xeon)."]}